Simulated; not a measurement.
{"formula": "TiCrAlC", "space_group": "P6_3mc", "property": "Bader charges", "method": {"name": "r²SCAN, with Bader's analysis of the density", "program": "our DFT code", "known_error": "In our tests on over 100 crystals, our DFT code's and VASP's mean charges of an element differed by 0.01 e in the median, and by about 0.3 e at most, in perchlorates, where our DFT code's match a calculation with all the electrons."}, "notes": ["A Bader charge is not an oxidation state: in a salt it's usually smaller, and in an alloy it also counts how the atoms share the space.", "Our own script averages the atoms' charges, and gives any maximum of the density on a bond between two like atoms of a non-metal or metalloid to those atoms.", "Electrons between the atoms, as in an electride, count as an atom's unless the density has a maximum there.", "The remaining notes are on the crystal's structure and ground state.", "r²SCAN puts the magnetic metals Cr, Fe and Co too low in energy beside many of their compounds, so one that has been made can seem unstable, most of all where that element is among its competing phases.", "r²SCAN can give a metal moments that are too large, or that the real one lacks, and can choose the wrong order."], "caution": "The crystal's structure or ground state is in some doubt; see the notes after the results.", "structure": {"cell": {"a": 2.954, "c": 13.215}, "sites": [["Ti", "2b", "1/3", "2/3", 0], ["Cr", "2b", "1/3", "2/3", 0.331], ["Al", "2b", "1/3", "2/3", 0.6731], ["C", "2a", 0, 0, 0.409]], "relaxed_in": "r²SCAN", "starting_structure": "a calculated one from the Open Quantum Materials Database"}, "values": {"mean_charges_e": {"Ti": 1.4, "Cr": 0.68, "Al": -0.31, "C": -1.77}, "mean_basin_volumes_Å3": {"Ti": 9.8, "Cr": 11.3, "Al": 17.9, "C": 11.0}}, "ground_state": {"method": "r²SCAN", "program": "our DFT code", "energy_above_hull_meV_per_atom": 159, "magnetic_order": "antiferromagnetic"}, "notes_on_the_results": {"notes": ["The remaining notes are on the crystal's structure and ground state.", "A non-collinear magnetic order, of which none was calculated, is likely to be lower.", "In its magnetic order, a distortion strains the crystal by up to 0.3%, which is averaged out in the structure that is given."]}, "run_times": {"this_property": ["Our DFT code, r²SCAN single point with Bader charges (32 atoms, 400 k-points, spin-polarised): 6.4 min on 16 vCPUs (AMD EPYC)."]}}